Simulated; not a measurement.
{"formula": "KBa2Ni2F9", "space_group": "R3m", "property": "effective masses", "method": {"name": "r²SCAN+U without spin–orbit coupling or phonons, as the bare bands' conductivity masses, averaged over each edge's carriers at 300 K", "program": "The DFT code and BoltzTraP2 26.3.1"}, "notes": ["A carrier's mass is the harmonic mean over directions.", "The distance to the next band is the least at one k-point, among the states within 0.1 eV of the edge.", "A density-of-states mass is that of one band with both spins which would hold as many carriers.", "The moments are held in their order, which a real crystal may have lost at 300 K. Another order, even of nearly the same energy, can halve or double a heavy mass.", "Values are capped at 50 mₑ. A heavier mass is only rough, and the interpolation's noise can make it far too light.", "These masses can depend strongly on the U, and with the same U two codes differed by a quarter in one of our tests. Real carriers in such a crystal may hop as small polarons, which are left out.", "Coordinates of k are in the reciprocal axes of the conventional cell.", "The remaining notes are on the crystal's structure and ground state.", "In our tests on five chlorides and bromides, the gap in r²SCAN with a U was up to 1.5 eV too narrow. We have tested no fluoride, whose gap may be several eV too narrow.", "r²SCAN+U can choose the wrong magnetic order, or give one to a crystal that really has none."], "caution": "Some of these results are doubtful; see the notes after them.", "values": {"electron_mass_mₑ": 9.6, "electron_masses_by_direction_mₑ": {"in the ab plane": 6.5, "along c": "over 50"}, "electron_density_of_states_mass_mₑ": 12, "effective_density_of_conduction_states_at_300_K_per_cm3": 1.1e+21, "conduction_bottom_at": "zone-boundary point k = (0.5, 0, 0.5)", "distance_to_the_next_conduction_band_of_its_spin_eV": 0.05, "distance_to_the_conduction_bottom_of_the_other_spin_eV": 0.03, "hole_mass_mₑ": "over 50", "hole_masses_by_direction_mₑ": {"in the ab plane": "over 50", "along c": "over 50"}, "hole_density_of_states_mass_mₑ": 28, "effective_density_of_valence_states_at_300_K_per_cm3": 3.7e+21, "valence_top_at": "zone-boundary point k = (0.5, 0, 0.5)", "distance_to_the_next_valence_band_of_its_spin_eV": 0.0, "distance_to_the_valence_top_of_the_other_spin_eV": 0.08}, "structure": {"cell": {"a": 5.754, "c": 20.759}, "sites": [["K", "3a", 0, 0, 0], ["Ba", "3a", 0, 0, 0.2134], ["Ba", "3a", 0, 0, 0.4195], ["Ni", "3a", 0, 0, 0.6058], ["Ni", "3a", 0, 0, 0.8211], ["F", "9b", 0.1624, 0.8376, 0.3183], ["F", "9b", 0.1635, 0.8365, 0.5441], ["F", "9b", 0.1696, 0.8304, 0.7737]], "relaxed_in": "r²SCAN+U (U = 2.4 eV on Ni)", "starting_structure": "a calculated one from the Alexandria database"}, "ground_state": {"method": "r²SCAN+U", "program": "dft", "energy_above_hull_meV_per_atom": 9, "magnetic_order": "ferrimagnetic"}, "notes_on_the_results": {"notes": ["Electrons, whose edge lies at the zone-boundary point k = (0.5, 0, 0.5): 6.46 mₑ in the ab plane and 250 along c, with a harmonic mean of 9.57. Their density-of-states mass, that of one band with both spins which would hold as many carriers as all their valleys do, is 12.2 mₑ. At the edge's own wavevector, the next band of its spin lies 0.23 eV higher. Among the states within 0.1 eV of the edge, that vertical distance falls to about 0.05 eV. The other spin's edge lies about 0.03 eV higher.", "Holes, whose edge lies at the zone-boundary point k = (0.5, 0, 0.5): 66 mₑ in the ab plane and 150 along c, with a harmonic mean of 81. Their density-of-states mass, that of one band with both spins which would hold as many carriers as all their valleys do, is 27.9 mₑ. At the edge's own wavevector, the next band of its spin lies 0.06 eV lower. Among the states within 0.1 eV of the edge, that vertical distance falls to zero. The other spin's edge lies about 0.08 eV lower.", "The remaining notes are on the crystal's structure and ground state.", "Its opposed Ni moments are equal, as in an antiferromagnet, and it counts as ferrimagnetic only because no symmetry relates their sites."], "on_the_method": {"known_error": "We have no test on magnets or on bands as narrow as its electrons' and holes', whose masses depend strongly on the functional and the U, and whose real carriers often hop as small polarons."}}, "run_times": {"this_property": ["r²SCAN+U single point with band energies, 4 runs (14 atoms, 196 k-points, spin-polarised): from 23 s (bands at 32 k-points) to 80 s (bands at 320 k-points) on 16 vCPUs (Intel Xeon), summing to 3.6 min.", "BoltzTraP2, band interpolation and Boltzmann transport (14 atoms, 14 bands, 196 irreducible k-points): 7 s on 4 vCPUs (Intel Xeon).", "Together these used 58 vCPU-minutes."]}}